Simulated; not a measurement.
{"formula": "Sr2Co2O5", "space_group": "Ima2", "property": "vacancy", "of": {"defect": "O vacancy", "site": ["O", "8c", 0.0043, 0.7486, 0.2494], "charge": 0}, "method": {"name": "r²SCAN+U (U = 2.3 eV on Co) supercell, relaxed in a fixed cell", "program": "dft", "known_error": ""}, "notes": ["It is in a ferrimagnetic supercell of 90 atoms that repeats every 11.7 Å.", "The crystal is a metal, so the vacancy's electrons weren't started on chosen atoms, where a U might hold them.", "With a U, the energy of elemental O has a shift that is fitted to measured formation enthalpies.", "In the compound the chemical potential of O is at most its element's, and wherever it is lower, the vacancy costs less by as much.", "An element's sites are numbered in the order in which the structure lists them.", "The remaining notes are on the crystal's structure and ground state.", "A real form can lie above another if it is made at high pressure or temperature. DFT can also misrank two forms, as r²SCAN puts rutile above anatase, and hcp Co above bcc.", "r²SCAN+U can choose the wrong magnetic order, or give one to a crystal that really has none."], "caution": "The crystal's structure or ground state is in some doubt; see the notes after the results.", "structure": {"cell": {"a": 16.098, "b": 5.471, "c": 5.367}, "sites": [["Sr", "8c", 0.1098, 0.0094, 0], ["Co", "4a", 0, 0, 0.4979], ["Co", "4b", 0.25, 0.5624, 0.0355], ["O", "4b", 0.25, 0.6185, 0.3901], ["O", "8c", 0.0043, 0.7486, 0.2494], ["O", "8c", 0.1436, 0.0312, 0.4877]], "relaxed_in": "r²SCAN+U (U = 2.3 eV on Co)", "starting_structure": "a measured one from the Crystallography Open Database"}, "values": {"formation_energy_with_its_atom_put_in_its_element_eV": 1.03, "the_same_with_no_atom_moved_eV": 2.63, "element_as": "O₂'s fitted energy", "change_of_net_moment_muB": -1.7}, "ground_state": {"method": "r²SCAN+U", "program": "dft", "energy_above_hull_meV_per_atom": 28, "magnetic_order": "ferrimagnetic", "kind_of_order_is_decided_in_this_method": false}, "notes_on_the_results": {"notes": ["Of the sites that DFT relaxed, the cheapest is O2.", "Relaxing moves the nearest atoms: 2 Co by 0.13 Å outwards.", "A learned potential (PET-OMat) gave DFT its first guesses, and found no other low minimum by pushing the atoms around this vacancy. Also relaxed: O1 from the undistorted crystal, 0.64 eV higher (its largest move is Co's 0.31 Å); O3, 0.65 eV higher (its largest move is Co's 0.38 Å); O1 from its first guess, 1.18 eV higher (its largest move is Co's 0.44 Å). That comparison is only on the relaxation's coarser k-points.", "The remaining notes are on the crystal's structure and ground state.", "Another structure of this formula, one from the Materials Project in space group Pnma, lies 26 meV per atom below the crystal.", "The magnetic order is undecided, since the lowest states are too close to rank with confidence.", "The crystal comes out as a metal with its U, which suits insulators: a U favours moments, and an order of charges or orbitals that would open a gap can be missed."]}, "run_times": {"this_property": ["The learned potential PET-OMat, relaxations of a supercell with a vacancy (89 atoms, 3 defect positions): 53 s on 16 vCPUs (AMD EPYC).", "r²SCAN+U relaxation in a fixed cell, 6 runs (16 k-points, spin-polarised): from 5.0 min (90 atoms, 5 steps) to 13 min (89 atoms, 7 steps) on 16 vCPUs (AMD EPYC), summing to 50 min.", "r²SCAN+U single point, 4 runs (spin-polarised): from 1.9 min (18 atoms, 625 k-points) to 5.3 min (89 atoms, 16 k-points) on 16 vCPUs, summing to 13 min.", "r²SCAN+U single point (18 atoms, 80 k-points, spin-polarised): 75 s on 4 vCPUs (AMD EPYC).", "r²SCAN+U single point (89 atoms, 5×5×5 k-mesh, spin-polarised): 29 min on 32 vCPUs (AMD EPYC).", "Together these used 33 vCPU-hours.", "Its runs, timed or not, include those on the perfect crystal, but not any shared ones behind its element's energy."]}}